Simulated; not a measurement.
{"formula": "MgRhCuAu", "space_group": "F-43m", "property": "Bader charges", "method": {"name": "r²SCAN, with Bader's analysis of the density", "program": "our DFT code", "known_error": "In our tests on over 100 crystals, our DFT code's and VASP's mean charges of an element differed by 0.01 e in the median, and by about 0.3 e at most, in perchlorates, where our DFT code's match a calculation with all the electrons."}, "notes": ["A Bader charge is not an oxidation state: in a salt it's usually smaller, and in an alloy it also counts how the atoms share the space.", "Our own script averages the atoms' charges, and gives any maximum of the density on a bond between two like atoms of a non-metal or metalloid to those atoms.", "Electrons between the atoms, as in an electride, count as an atom's unless the density has a maximum there.", "The values leave out spin–orbit coupling."], "values": {"mean_charges_e": {"Mg": 1.61, "Rh": -0.74, "Cu": 0.16, "Au": -1.03}, "mean_basin_volumes_Å3": {"Mg": 5.0, "Rh": 19.4, "Cu": 11.7, "Au": 21.8}}, "structure": {"cell": {"a": 6.141}, "sites": [["Mg", "4a", 0, 0, 0], ["Rh", "4c", 0.25, 0.25, 0.25], ["Cu", "4b", 0.5, 0.5, 0.5], ["Au", "4d", 0.75, 0.75, 0.75]], "relaxed_in": "r²SCAN", "starting_structure": "a calculated one from the Alexandria database"}, "ground_state": {"method": "r²SCAN", "program": "our DFT code", "energy_above_hull_meV_per_atom": 40, "magnetic_order": "none"}, "run_times": {"this_property": ["Our DFT code, r²SCAN single point with Bader charges (4 atoms, 15×15×15 k-mesh): 12 s on 4 vCPUs (AMD EPYC)."]}}